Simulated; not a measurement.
{"formula": "V2ZnAl", "space_group": "P4/mmm", "property": "orbital make-up of the electronic states", "method": {"name": "r²SCAN, with Löwdin's projections of the states", "program": "our DFT code", "known_error": "In our tests on 61 crystals, our DFT code and VASP agreed within 0.05 eV on a centre and 1 point on a share nine times in ten, but another choice of orbitals often changes a share by 10 to 60% of itself, and typically moves a centre by 0.1 eV, or by 0.3 for an early metal's d and 0.7 for a metal's p."}, "notes": ["Our DFT code projects the states on free atoms' orbitals, made orthogonal by Löwdin's method, and our own script averages over energy, so counts and shares are approximate.", "A shell's centre is the mean energy of the middle 80% of its filled states, over all its element's atoms, and its marks are the means around their 10% and 90% points. Its count includes its share of the bonds, so a formally empty shell has one too.", "In our tests against measurement (in arXiv:1505.05245 and arXiv:2007.11150), r²SCAN put the d states of Zn and Cd 1.6 to 3.2 eV too high.", "Energies are from the Fermi level, and states are counted down to −17 eV. A shell may have gaps between its marks, so its centre is a mean and needn't be a level. Weight in a distant band can pull a mark far out, and the centre too.", "Densities of states are of both spins, and are converged to about 5%, except beside narrow peaks and in dips. Those at the Fermi level are averaged over about 0.1 eV, so beside a steep edge they take in its tail.", "The rest of the states lies in shells that aren't named, such as most elements' outer s, or in no orbital, as between the atoms. Most metals' empty p shells aren't projected on, so their neighbours' counts and shares take in part of that weight.", "The remaining notes are on the crystal's structure and ground state.", "r²SCAN can give a metal moments that are too large, or that the real one lacks, and can choose the wrong order.", "r²SCAN's large moments on V made several metals' volumes over 5% too large in our tests."], "structure": {"cell": {"a": 3.736, "c": 4.069}, "sites": [["V", "2e", 0, 0.5, 0.5], ["Zn", "1a", 0, 0, 0], ["Al", "1c", 0.5, 0.5, 0]], "relaxed_in": "r²SCAN", "starting_structure": "a calculated one from the Alexandria database"}, "values": {"filled_shells": {"V 3d": {"electrons_per_atom": 4.1, "centre_eV": -1.85, "lower_mark_eV": -3.9, "upper_mark_eV": -0.7}, "Zn 3d": {"electrons_per_atom": 9.9, "centre_eV": -7.77, "lower_mark_eV": -8.0, "upper_mark_eV": -7.5}, "Al 3p": {"electrons_per_atom": 2.8, "centre_eV": -3.6, "lower_mark_eV": -7.3, "upper_mark_eV": -1.4}}, "states_at_the_fermi_level_per_eV_per_atom": 0.31, "mean_states_per_eV_per_atom_in_ranges_from_the_fermi_level": {"−1.5 to 0 eV": 0.61, "−0.3 to 0 eV": 0.32, "0 to 0.3 eV": 0.36, "0 to 1.5 eV": 0.83}, "shares_at_the_fermi_level_percent": {"V 3d": 76, "Al 3p": 11, "Zn 3d": 1, "the rest": 13}, "states_at_the_fermi_level_per_eV_per_atom_of_its_element": {"V 3d": 0.48, "Zn 3d": 0.008, "Al 3p": 0.13}}, "ground_state": {"method": "r²SCAN", "program": "our DFT code", "energy_above_hull_meV_per_atom": 0, "magnetic_order": "antiferromagnetic"}, "notes_on_the_results": {"notes": ["Within 1.5 eV of the Fermi level the density of states, per eV and atom and averaged over about 0.1 eV, is highest (1.56) at the lower end of that range. Within 1.5 eV of the Fermi level it is lowest (0.23) at −0.45 eV."]}, "run_times": {"this_property": ["Our DFT code, r²SCAN single point with density of states (8 atoms, 500 k-points, 2,592-point k-mesh for the density of states, spin-polarised): 14 s on 16 vCPUs (AMD EPYC)."]}}